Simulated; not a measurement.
{"material": "amorphous SiO₂/largely crystalline HfO₂ with an oxide layer of 75% Ga and 25% Eu", "family": "dipole layers between amorphous silica and largely crystalline hafnia", "design": {"dopant": "Eu", "codopant": "Ga", "share": 75}, "added_cations_1e14_per_cm2": {"Eu": 1.81, "Ga": 5.44}, "method": "Learned potentials made this structure. NEP89 quenched the two films, and PET-MAD relaxed them, and then, with every mass set to 25 u, melted the middle of the stack at 5000 K, held it at 3200 K for 4.5 ps, cooled it to 1400 K in 9 ps and then to 100 K, and relaxed it. r²SCAN in VASP at 420 eV (PAW, Γ point, dipole correction) then relaxed it for up to 12 steps, towards 0.12 eV/Å. Atoms tagged 0 stayed where the potentials put them, and those tagged 2 moved as one body. A threshold shift is the vacuum step of a blank, which is the same stack with a layer of HfO₂, less this stack's. The learned potential is poor for open 4f shells, so it melted Y in place of Eu, and only the DFT relaxation tells the two apart. There Eu is trivalent, with its 4f electrons held in the core, so their levels are left out of the gap. Our DFT code has no PAW file of Eu, Gd or Yb with 4f in the core, so VASP calculated these cells. The undoped ones are our DFT code's.", "check_against_measurements": "This method missed its check: for six elements, differences between mean shifts were 0.32 V off, where 0.25 was allowed and predicting no change gives 0.44. That supports a large change's direction, and not its size. The other quantities are unchecked. No measured shift was compared for Eu. No measured shift was compared for Ga.", "limits": "There is no silicon channel, gate metal or fixed charge, and the layer was put at the interface by hand. The potentials have no explicit long-range electrostatics. PET-MAD's energies favour large dipoles more than r²SCAN's do, so it probably exaggerates differences between layers. The slab's free faces can set its gap. The melt's height is fixed by an assumed volume for each oxide, which the added thickness mostly repeats.", "note": "This is one small glass. Its step scatters from glass to glass by 0.6 to 1.2 V, depending on the layer, so only the mean of many is a prediction. A state's shares are of its weight inside VASP's PAW spheres, and another division would give other shares.", "zero_of_the_shifts": "The blank only adds HfO₂ to HfO₂, which should shift nothing, yet its vacuum step lies 0.26 ± 0.05 V from that of the stack with no layer, for an unknown cause. So the zero of these shifts is unsure by about that much, and those from the blank were mostly more negative than the measured ones. This layer's mean shift is negative from the blank and positive from the stack with no layer, so the calculation doesn't show which way it moves a threshold.", "threshold_shift_of_all_cells_V": {"mean": -0.096, "standard_error": 0.076, "cells": 128, "mean_from_the_stack_with_no_layer": 0.169}, "r2SCAN": {"vacuum_step_hafnia_less_silica_eV": -2.052, "slab_gap_eV": 3.268, "highest_filled_state_shares": {"O": 0.88, "Si": 0.0, "Hf": 0.01, "Ga": 0.03, "Eu": 0.09}, "lowest_empty_state_shares": {"O": 0.21, "Si": 0.0, "Hf": 0.61, "Ga": 0.18, "Eu": 0.0}, "threshold_shift_V": 0.997, "largest_force_left_eV_per_angstrom": 0.165, "dopants": {"Eu": {"effective_coordination_number": 4.36, "oxygen_bond_angstrom": 2.259, "share_of_its_oxygens_on_Si": 0.0, "share_of_its_oxygens_on_Hf": 0.78}, "Ga": {"effective_coordination_number": 3.7, "oxygen_bond_angstrom": 1.845, "share_of_its_oxygens_on_Si": 0.25, "share_of_its_oxygens_on_Hf": 0.65}}, "Si_O_Si_bridges": 44, "oxygens_on_one_Si": 8, "O_O_bonds": 0}, "structure_from_the_learned_potentials": {"cell_angstrom": [10.5, 10.5, 29.0], "elements": "O Si O O O Si Si Si Si O O Si O O Si O O Si O O O Si O O O O O Si Si Si O O O O O Si O Si O Si O O O Si Si O O O Si Si O O Si O Si O O O O O O Si O O Si O O O O O O Si Hf O O Hf O Hf O Hf O O Hf O Hf O O O O O Hf Hf Hf O O Hf O O O Hf O Hf O Hf O O O O Hf Hf Hf Hf O Hf O O O Hf O O O O O Hf O Hf O O O O Hf O O O O Hf O O O O O Hf O O Ga O O O Ga O O O O O Eu Eu Ga Ga O O O Ga Ga O", "tags": "00010110100001111010110111100011010001011100000110011110100001100101011122221121112222111111222122112222111122111222211221212211111221112122221111111111111111111111", "positions_angstrom": [[9.705, 2.914, 5.34], [5.353, 4.503, 6.751], [2.316, 9.972, 5.865], [6.106, 3.645, 10.609], [0.91, 6.389, 7.681], [9.034, 6.205, 12.07], [7.902, 10.331, 15.921], [0.956, 6.766, 6.082], [1.498, 7.057, 11.735], [6.154, 0.969, 7.946], [7.594, 1.298, 5.778], [10.492, 2.656, 8.49], [0.578, 3.699, 7.395], [7.422, 8.704, 10.038], [4.833, 2.668, 10.876], [1.489, 7.211, 10.116], [1.733, 10.064, 10.414], [9.18, 1.547, 6.117], [5.396, 10.155, 10.144], [6.654, 5.392, 6.372], [1.029, 3.756, 11.813], [1.43, 9.915, 12.009], [1.204, 1.643, 8.868], [9.556, 1.973, 11.963], [0.108, 6.554, 12.416], [5.333, 1.611, 11.97], [8.014, 6.842, 13.083], [7.882, 5.614, 7.377], [3.874, 9.891, 6.402], [2.011, 6.292, 8.866], [9.053, 4.55, 12.106], [6.342, 6.253, 10.001], [5.508, 2.968, 6.234], [2.514, 5.823, 12.096], [10.183, 0.298, 5.767], [0.75, 9.684, 6.33], [4.953, 0.424, 5.699], [7.644, 7.195, 9.648], [9.308, 1.839, 7.715], [2.359, 4.458, 11.196], [1.124, 2.448, 14.636], [3.628, 3.543, 11.502], [0.666, 5.363, 5.258], [6.073, 1.426, 6.381], [3.725, 6.947, 6.564], [9.153, 5.271, 6.532], [5.13, 4.514, 8.372], [2.234, 4.843, 9.613], [9.976, 3.414, 11.408], [10.303, 4.247, 6.074], [4.221, 5.457, 6.106], [9.926, 3.417, 9.792], [0.763, 0.126, 9.271], [7.716, 0.188, 11.579], [6.31, 4.729, 9.456], [3.804, 10.355, 7.966], [2.731, 1.68, 16.708], [2.442, 7.147, 5.628], [4.506, 8.368, 6.327], [0.769, 9.697, 7.964], [0.193, 8.203, 5.864], [6.583, 9.598, 11.107], [6.004, 8.838, 12.37], [7.91, 7.113, 8.028], [4.909, 0.551, 8.915], [1.935, 8.425, 12.437], [7.689, 4.542, 8.598], [4.311, 1.917, 9.557], [3.37, 6.848, 8.16], [2.219, 0.546, 12.77], [8.891, 6.616, 10.499], [9.29, 0.45, 11.45], [0.964, 6.491, 23.303], [0.956, 2.489, 21.735], [0.964, 5.014, 21.919], [4.462, 1.237, 23.316], [1.434, 10.21, 15.719], [2.462, 10.414, 17.724], [2.714, 5.34, 23.735], [0.904, 2.209, 19.666], [6.422, 0.516, 16.385], [2.457, 4.908, 15.92], [6.212, 3.9, 22.209], [6.214, 0.089, 23.742], [0.961, 1.234, 23.315], [7.96, 10.268, 21.921], [8.045, 0.867, 18.389], [7.754, 9.521, 14.577], [2.816, 8.892, 19.94], [9.107, 0.94, 15.917], [6.282, 4.945, 18.551], [4.312, 2.13, 19.654], [7.963, 6.49, 23.306], [4.459, 7.738, 21.728], [0.962, 10.269, 21.914], [0.14, 2.186, 16.272], [2.711, 2.531, 23.69], [7.958, 2.49, 21.73], [6.118, 1.16, 19.887], [9.624, 10.09, 18.556], [6.215, 7.78, 23.683], [7.962, 1.239, 23.314], [4.463, 10.265, 21.926], [2.712, 3.899, 22.214], [9.754, 1.03, 20.085], [9.764, 0.261, 9.901], [2.72, 3.526, 20.045], [6.188, 3.675, 20.116], [6.212, 9.152, 22.211], [9.711, 9.155, 22.2], [6.331, 10.209, 18.4], [4.771, 1.889, 16.399], [4.082, 0.835, 14.715], [4.463, 6.485, 23.31], [2.706, 7.783, 23.68], [9.705, 2.535, 23.692], [7.958, 7.74, 21.721], [9.614, 4.734, 18.072], [0.523, 7.02, 15.277], [9.713, 5.345, 23.733], [4.462, 5.014, 21.92], [8.105, 6.152, 18.563], [9.713, 7.786, 23.67], [1.172, 7.612, 19.564], [4.459, 2.486, 21.73], [2.711, 9.151, 22.206], [4.723, 3.312, 17.978], [0.518, 6.078, 18.477], [9.638, 3.699, 19.996], [4.483, 0.545, 18.08], [4.486, 7.522, 19.539], [9.714, 0.091, 23.731], [6.213, 5.339, 23.734], [6.482, 8.921, 20.051], [2.825, 6.406, 19.542], [7.918, 2.325, 19.688], [2.708, 0.088, 23.734], [4.734, 6.058, 17.734], [7.962, 5.018, 21.918], [0.965, 7.74, 21.717], [6.209, 2.531, 23.684], [9.71, 3.902, 22.214], [7.794, 3.619, 18.065], [9.59, 8.568, 19.949], [4.712, 7.562, 16.431], [6.072, 6.342, 20.015], [10.305, 9.979, 12.278], [5.724, 7.325, 15.035], [6.843, 8.092, 13.828], [0.78, 3.379, 18.021], [9.871, 4.09, 16.128], [0.575, 0.896, 17.948], [8.156, 9.299, 17.257], [5.31, 8.506, 17.936], [0.902, 5.047, 14.631], [2.685, 4.799, 17.963], [7.722, 7.435, 19.869], [5.198, 1.827, 13.669], [3.076, 8.449, 16.713], [0.841, 8.894, 17.974], [5.633, 2.955, 14.96], [1.359, 8.363, 15.958], [2.22, 0.931, 14.524], [2.556, 1.025, 19.56]]}, "structure_after_r2SCAN": {"cell_angstrom": [10.5, 10.5, 29.0], "elements": "O Si O O O Si Si Si Si O O Si O O Si O O Si O O O Si O O O O O Si Si Si O O O O O Si O Si O Si O O O Si Si O O O Si Si O O Si O Si O O O O O O Si O O Si O O O O O O Si Hf O O Hf O Hf O Hf O O Hf O Hf O O O O O Hf Hf Hf O O Hf O O O Hf O Hf O Hf O O O O Hf Hf Hf Hf O Hf O O O Hf O O O O O Hf O Hf O O O O Hf O O O O Hf O O O O O Hf O O Ga O O O Ga O O O O O Eu Eu Ga Ga O O O Ga Ga O", "tags": "00010110100001111010110111100011010001011100000110011110100001100101011122221121112222111111222122112222111122111222211221212211111221112122221111111111111111111111", "positions_angstrom": [[9.705, 2.914, 5.34], [5.353, 4.503, 6.751], [2.316, 9.972, 5.865], [6.127, 3.642, 10.607], [0.91, 6.389, 7.681], [9.08, 6.181, 12.045], [8.259, 10.168, 15.974], [0.956, 6.766, 6.082], [1.528, 7.058, 11.742], [6.154, 0.969, 7.946], [7.594, 1.298, 5.778], [10.492, 2.656, 8.49], [0.578, 3.699, 7.395], [7.449, 8.686, 10.079], [4.864, 2.665, 10.91], [1.516, 7.211, 10.126], [1.774, 10.083, 10.426], [9.18, 1.547, 6.117], [5.438, 10.166, 10.148], [6.654, 5.392, 6.372], [1.068, 3.714, 11.818], [1.52, 9.918, 12.028], [1.204, 1.643, 8.868], [9.576, 1.967, 11.976], [0.135, 6.564, 12.403], [5.402, 1.651, 12.029], [8.053, 6.813, 13.047], [7.882, 5.614, 7.377], [3.874, 9.891, 6.402], [2.011, 6.292, 8.866], [9.096, 4.534, 12.11], [6.36, 6.25, 10.01], [5.508, 2.968, 6.234], [2.522, 5.801, 12.123], [10.183, 0.298, 5.767], [0.75, 9.684, 6.33], [4.953, 0.424, 5.699], [7.666, 7.187, 9.65], [9.308, 1.839, 7.715], [2.382, 4.446, 11.196], [1.459, 2.342, 14.759], [3.663, 3.556, 11.518], [0.666, 5.363, 5.258], [6.073, 1.426, 6.381], [3.725, 6.947, 6.564], [9.153, 5.271, 6.532], [5.13, 4.514, 8.372], [2.235, 4.844, 9.622], [10.006, 3.4, 11.411], [10.303, 4.247, 6.074], [4.221, 5.457, 6.106], [9.939, 3.415, 9.798], [0.788, 0.119, 9.277], [7.77, 0.167, 11.62], [6.312, 4.729, 9.455], [3.804, 10.355, 7.966], [3.164, 1.589, 16.834], [2.442, 7.147, 5.628], [4.506, 8.368, 6.327], [0.769, 9.697, 7.964], [0.193, 8.203, 5.864], [6.613, 9.604, 11.125], [6.046, 8.874, 12.418], [7.91, 7.113, 8.028], [4.909, 0.551, 8.915], [1.993, 8.413, 12.446], [7.689, 4.542, 8.598], [4.321, 1.9, 9.605], [3.37, 6.848, 8.16], [2.376, 0.493, 12.804], [8.923, 6.58, 10.473], [9.342, 0.434, 11.476], [1.379, 6.262, 23.375], [1.37, 2.259, 21.807], [1.378, 4.785, 21.991], [4.877, 1.008, 23.388], [1.899, 10.09, 15.788], [2.854, 10.302, 17.755], [3.128, 5.111, 23.808], [1.296, 2.02, 19.737], [6.794, 0.341, 16.494], [2.826, 4.867, 15.903], [6.626, 3.671, 22.281], [6.628, -0.141, 23.814], [1.375, 1.004, 23.387], [8.374, 10.038, 21.993], [8.434, 0.672, 18.493], [8.015, 9.403, 14.615], [3.236, 8.677, 20.082], [9.463, 0.78, 15.966], [6.681, 4.744, 18.644], [4.696, 1.921, 19.727], [8.377, 6.26, 23.378], [4.873, 7.508, 21.8], [1.377, 10.04, 21.986], [0.45, 2.066, 16.358], [3.125, 2.301, 23.762], [8.372, 2.261, 21.802], [6.504, 0.974, 19.954], [10.028, 9.92, 18.62], [6.629, 7.551, 23.755], [8.376, 1.009, 23.386], [4.878, 10.036, 21.999], [3.127, 3.669, 22.286], [10.174, 0.829, 20.148], [9.794, 0.241, 9.924], [3.125, 3.301, 20.132], [6.607, 3.475, 20.205], [6.626, 8.922, 22.283], [10.126, 8.925, 22.272], [6.717, 10.032, 18.486], [5.189, 1.715, 16.478], [4.431, 0.893, 14.727], [4.877, 6.255, 23.383], [3.12, 7.554, 23.753], [10.119, 2.305, 23.764], [8.372, 7.51, 21.793], [10.009, 4.568, 18.188], [0.845, 6.961, 15.316], [10.128, 5.116, 23.805], [4.876, 4.784, 21.992], [8.494, 5.956, 18.66], [10.127, 7.556, 23.743], [1.582, 7.454, 19.641], [4.873, 2.257, 21.802], [3.125, 8.922, 22.278], [5.163, 3.12, 18.069], [0.873, 5.925, 18.6], [10.051, 3.495, 20.094], [4.874, 0.365, 18.147], [4.872, 7.333, 19.623], [10.128, -0.139, 23.803], [6.627, 5.109, 23.806], [6.886, 8.738, 20.142], [3.224, 6.238, 19.552], [8.313, 2.131, 19.772], [3.122, -0.141, 23.806], [5.169, 5.86, 17.786], [8.376, 4.788, 21.99], [1.379, 7.51, 21.789], [6.624, 2.302, 23.757], [10.125, 3.673, 22.287], [8.21, 3.436, 18.18], [10.01, 8.405, 20.032], [5.064, 7.382, 16.539], [6.448, 6.141, 20.087], [10.398, 10.012, 12.312], [5.865, 7.278, 14.998], [6.966, 8.091, 13.81], [1.137, 3.205, 18.097], [10.216, 3.969, 16.235], [0.941, 0.751, 17.984], [8.559, 9.146, 17.305], [5.722, 8.315, 18.038], [1.194, 4.954, 14.629], [3.097, 4.586, 17.968], [8.099, 7.245, 19.943], [5.606, 1.91, 13.724], [3.449, 8.307, 16.86], [1.254, 8.76, 18.078], [6.166, 2.823, 15.128], [1.756, 8.237, 16.042], [2.573, 0.844, 14.549], [2.932, 0.826, 19.619]]}, "run_times": ["melt and quench of 2 cells with the learned potential PET-MAD, 64 runs (164 atoms): 3,142 to 5,667 s each on 4 vCPUs (AMD EPYC).", "r²SCAN relaxation in VASP, 128 runs (164 atoms): 1,102 to 7,473 s each on 16 vCPUs (AMD EPYC, Intel Xeon).", "HSE06 single point in VASP, 4 runs (164 atoms): 1,458 to 1,995 s each on 16 vCPUs (AMD EPYC, Intel Xeon)."]}